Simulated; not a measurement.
{"formula": "Nb2Ni2Pd", "space_group": "P4/mbm", "property": "electric field gradients and quadrupole couplings", "method": {"name": "r²SCAN", "program": "our DFT code", "known_error": "In our tests on 74 crystals, 83 quadrupole couplings of various elements lay typically 10% from the measured ones, and within 25% four times in five, though small ones can be far off."}, "notes": ["The gradients are for atoms at rest. Vzz is the tensor's principal value of largest size. A coupling is the size of eQVzz/h, for the isotope's tabulated quadrupole moment Q (Stone, IAEA, INDC(NDS)-0833, 2021).", "The gradient at Pd is what is left of large parts that cancel. In our repeats of gradients over 0.3 × 10²¹ V/m² that passed our other checks, our DFT code's and VASP's sizes differed by over a quarter at 3 of 36 sites of Pd and 12 of 55 of Pt.", "The gradient at Ni is less sure than the known error says. In our repeats of gradients over 0.3 × 10²¹ V/m² that passed our other checks, our DFT code's and VASP's sizes differed by over a quarter at 17 of 48 sites of Ni and 12 of 44 of Ir, against 4% of all others."], "caution": "Some of these results are doubtful; see the notes after them.", "structure": {"cell": {"a": 6.693, "c": 3.216}, "sites": [["Nb", "4g", 0.1743, 0.6743, 0], ["Ni", "4h", 0.3736, 0.8736, 0.5], ["Pd", "2b", 0, 0, 0.5]], "relaxed_in": "r²SCAN", "starting_structure": "a calculated one from the Alexandria database"}, "values": {"sites": {"Nb": {"Vzz_1e21_V_per_m2": -4.74, "asymmetry": 0.28, "Vzz_axis": "at right angles to c", "isotope": "93Nb", "quadrupole_coupling_size_MHz": 36.7, "highest_NQR_line_MHz": 6.08}, "Ni": {"Vzz_1e21_V_per_m2": 4.08, "asymmetry": 0.39, "isotope": "61Ni", "quadrupole_coupling_size_MHz": 16.0, "highest_NQR_line_MHz": 8.19}, "Pd": {"Vzz_1e21_V_per_m2": 5.33, "asymmetry": 0.0, "isotope": "105Pd", "quadrupole_coupling_size_MHz": 85.0, "highest_NQR_line_MHz": 25.5}}}, "ground_state": {"method": "r²SCAN", "program": "our DFT code", "energy_above_hull_meV_per_atom": 67, "magnetic_order": "none"}, "notes_on_the_results": {"notes": ["By Löwdin's projections, Nb's d orbitals hold 4.36 electrons, and dxy + dx²−y² − (dxz + dyz)/2 − dz² is −0.15, with z along the axis of Vzz. These counts move charge from anions to cations, so they compare only between sites with like neighbours, and to about 0.03 electron. A positive imbalance makes Vzz more positive, but uneven p orbitals, which aren't counted, often outweigh it.", "At Ni and Pd, a coarser mesh of k-points may change the gradient by up to a quarter, or by 0.04 × 10²¹ V/m² where it is small."]}, "run_times": {"this_property": ["Our DFT code, r²SCAN single point with electric field gradients (10 atoms, 2,592 k-points): 21 s on 16 vCPUs (Intel Xeon).", "Our DFT code, r²SCAN single point with electric field gradients (10 atoms, 1,274 k-points): 29 s on 4 vCPUs (AMD EPYC).", "Our DFT code, r²SCAN single point (10 atoms, 648 k-points): 64 s on 4 vCPUs (Intel Xeon).", "Together these used 12 vCPU-minutes."]}}